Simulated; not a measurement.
{"formula": "YB2C2", "space_group": "P4/mbm", "property": "electric field gradients and quadrupole couplings", "method": {"name": "r²SCAN", "program": "dft", "known_error": "In our tests on 74 crystals, 83 quadrupole couplings of various elements lay typically 10% from the measured ones, and within 25% four times in five, though small ones can be far off."}, "notes": ["The gradients are for atoms at rest. Vzz is the tensor's principal value of largest size. A coupling is the size of eQVzz/h, for the isotope's tabulated quadrupole moment Q (Stone, IAEA, INDC(NDS)-0833, 2021)."], "caution": "Some of these results are doubtful; see the notes after them.", "structure": {"cell": {"a": 5.336, "c": 3.578}, "sites": [["Y", "2a", 0, 0, 0], ["B", "4h", 0.1366, 0.6366, 0.5], ["C", "4h", 0.338, 0.838, 0.5]], "relaxed_in": "r²SCAN", "starting_structure": "a calculated one from the Materials Project"}, "values": {"sites": {"Y": {"Vzz_1e21_V_per_m2": 1.46, "asymmetry": 0.0}, "B": {"Vzz_1e21_V_per_m2": 1.46, "asymmetry": 0.25, "Vzz_axis": "along c", "isotope": "11B", "quadrupole_coupling_size_MHz": 1.43, "highest_NQR_line_MHz": 0.725}, "C": {"Vzz_1e21_V_per_m2": 1.88, "asymmetry": 0.19}}}, "ground_state": {"method": "r²SCAN", "program": "dft", "energy_above_hull_meV_per_atom": 0, "magnetic_order": "none"}, "notes_on_the_results": {"notes": ["By Löwdin's projections, B's p orbital along the axis of Vzz holds 0.77 electrons, and the two across it 0.80 each on average. These counts move charge from anions to cations, so they compare only between sites with like neighbours, and to about 0.03 electron. So small an imbalance says little about the gradient.", "At Y and C, a coarser mesh of k-points may change the gradient by up to a quarter, or by 0.04 × 10²¹ V/m² where it is small."]}, "run_times": {"this_property": ["r²SCAN single point with electric field gradients (10 atoms, 3,872 k-points): 5 s on 16 vCPUs (AMD EPYC).", "r²SCAN single point with electric field gradients (10 atoms, 1,782 k-points): 7 s on 4 vCPUs (AMD EPYC).", "r²SCAN single point (10 atoms, 882 k-points): 7 s on 4 vCPUs (AMD EPYC).", "Together these used 2.3 vCPU-minutes."]}}